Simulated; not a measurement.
{"property": "adsorption energy", "adsorbate": "CHF3", "adsorbate_name": "trifluoromethane", "adsorbate_formula": "CHF3", "surface": "bare Ir(111)", "series": ["Adsorption of the fluoromethanes on bare Ir(111), changing the number of F", "Adsorption of compounds of C on bare Ir(111), changing the ligands", "Adsorption of CHF3 on the close-packed faces of bare metals, changing the metal"], "definition": "The energy of the slab with one adsorbate, less those of the relaxed clean slab and the free adsorbate, so that a negative one means binding. It has no zero-point, thermal or spin–orbit term.", "method": "Plane-wave PAW DFT, with a dipole correction and Gaussian smearing of 0.2 eV, extrapolated to none. r²SCAN+rVV10 relaxed the slabs at a cutoff of 570 eV with a shifted 2×2 mesh, and their energies are single points with a shifted 3×3 mesh. rev-vdW-DF2 and vdW-DF2 each relaxed the lowest structure and its references again, with no search of its own (so a looser form may be lower in it) and with the slab scaled to its own lattice, at 510 eV (570 for vdW-DF2). The free adsorbate is in a box, at Γ with 0.01 eV of smearing. The DFT code's cutoffs are the middle of a smooth edge, and its single points have its search for lower electronic states. The slab's runs have no spin.", "slab": "The slab was cut from the bulk crystal, with 4 atomic layers. The lowest 2 are held at the bulk's places. Its cell has 64 Ir, and one adsorbate on one side, which is 0.98 per nm².", "search": "The learned potential PET-MAD with D3 and another learned potential proposed poses from 208 starts and 48 further moves. DFT took a few steps in 10 trials, and went on to relax 4. The search was for the whole molecule, and didn't look for its reactions, whose products may lie much lower. Starts were put in contact, so a barrier may lie between the gas and a structure here.", "known_errors": "Against 16 measured energies of NH₃ and small organic molecules on Cu, Ag, Au and Pt, r²SCAN+rVV10 failed our check. It missed them by 0.22 eV on average (31% of their mean), always binding too strongly, and changes between like cases by 0.22 eV (42%). The other methods' errors in the energies were 11% in rev-vdW-DF2, 34% in vdW-DF2 and 55% in RPBE (4 cases). None of those adsorbates had F. Against the RPA on its own structures, on Cu, Ru, Mo and TiN, r²SCAN+rVV10 bound molecules more strongly by 0.42 eV on average (44%, in 38 cases), and atoms and radicals by 0.45 eV (12%, in 17). rev-vdW-DF2 did so by 21% and 13%. In 70 random cases, two searches that were at least as thorough as this one differed by over 0.05 eV in five (by up to 1.2 eV, or about 50%), and in a sixth only one of them found a minimum with the molecule whole. So a lower structure is missed in a few per cent or more. In 25 cases, 1.3 to 2 times the area moved the energy by 0.02 eV on average (1%), and 0.19 at most. On ten metallic faces two more held layers moved CO's and O's energies by 0.06 eV on average (2%), and by 0.13 at most. ", "adsorption_energy_eV": {"r²SCAN+rVV10": -0.28, "rev-vdW-DF2": -0.18, "vdW-DF2": -0.19}, "agreement": "The 3 functionals agree on the sign. They span 0.10 eV, or 36% of r²SCAN+rVV10's value.", "in_r²SCAN+rVV10": {"geometry": {"about": "A bond here is a distance within 0.4 Å of the sum of two covalent radii, or 0.3 Å with H.", "binding": "No atom of it is within bonding distance of the surface, and it has no ordinary hydrogen bond.", "pair_that_comes_nearest_to_a_bond_ang": {"adsorbate F to surface Ir": 3.17}, "height_of_its_lowest_F_over_the_outermost_Ir_ang": 3.16, "its_most_changed_bonds_free_and_adsorbed_ang": {"C–F": [[1.338, 1.333], [1.338, 1.343], [1.339, 1.343]], "C–H": [[1.091, 1.094]]}, "largest_move_in_the_slab_but_for_H_ang": {"Ir": 0.0}, "shortest_distance_to_its_periodic_images_ang": 8.67}, "parts_of_the_energy_eV": {"straining_the_slab": 0.0, "straining_the_adsorbate": 0.0, "joining_the_two_in_those_shapes": -0.28}, "rVV10's_term_within_the_whole_eV": -0.2, "bader_charges_e": {"net_on_the_adsorbate's_atoms": -0.04}, "dipole_of_the_free_adsorbate_debye": 1.56, "work_function_clean_and_covered_eV": [5.63, 5.75], "d_band_centre_of_the_clean_site_from_the_fermi_level_eV": {"Ir": -2.32}, "vibrations": {"about": "Harmonic and unscaled. The slab is fixed. Modes against the surface are rough, and those under 100 cm⁻¹ aren't listed.", "free_per_cm": [3102, 1376, 1375, 1133, 1128, 1125, 696, 503, 503], "adsorbed_per_cm": [3060, 1363, 1362, 1144, 1107, 1090, 692, 503, 501], "change_of_zero_point_energy_on_adsorption_eV": 0.01}, "structure": {"about": "In Å, from the slab's nearest atom, with z along the outward normal.", "cell_ang": [[10.844, 0.0, 0.0], [-5.422, 9.391, 0.0], [0.0, 0.0, 24.0]], "adsorbate": ["C -1.34 -0.78 3.47", "H -0.53 -0.31 2.91", "F -2.51 -0.21 3.16", "F -1.15 -0.67 4.78", "F -1.42 -2.09 3.17"], "nearest_atoms_of_the_slab": ["Ir 0.00 0.00 0.00", "Ir -2.71 0.00 0.00", "Ir -1.36 -2.35 0.00", "Ir 1.35 -2.35 0.00", "Ir -1.36 2.35 0.00", "Ir -4.07 -2.35 0.00", "Ir -5.42 0.00 0.00", "Ir -2.71 -4.70 0.00", "Ir 0.00 -4.70 0.00", "Ir -4.07 2.35 0.00"]}}, "as_the_other_functionals_relaxed_it": {"rev-vdW-DF2": {"lattice_longer_by_percent": 0.6, "distance_from_its_H_to_Ir_ang": 3.05}, "vdW-DF2": {"lattice_longer_by_percent": 4.0, "distance_from_its_F_to_Ir_ang": 3.51}}, "orbital_levels_from_the_vacuum_eV": {"about": "An empty level within 1.2 eV of the vacuum is left out.", "r²SCAN+rVV10": {"free_adsorbate": {"highest_filled": -9.95}}}, "runs_below": "They are those on the slab with its adsorbate, and any that ran out of memory. The references' had like inputs, and are left out with their warnings. The first steps were stopped after six on purpose, which the DFT code can call a failure.", "run_times": ["relaxations with a learned potential, and not DFT (69 atoms): 26 s on one shared H100.", "search for poses with the learned potential PET-MAD-S 1.6.0 and D3 (69 atoms): 881 s on 16 vCPUs (AMD EPYC).", "r²SCAN+rVV10 first steps from several poses in the DFT code, 3 runs (69 atoms): 345 to 1,078 s each on 8 vCPUs (AMD EPYC, Intel Xeon).", "r²SCAN+rVV10 relaxation, 3 runs (69 atoms): 241 to 408 s each on 8 vCPUs (AMD EPYC, Intel Xeon).", "r²SCAN+rVV10 forces at displaced structures, for vibrations, in the DFT code (69 atoms): 1,630 s on 8 vCPUs (AMD EPYC).", "r²SCAN+rVV10 single point (69 atoms): 372 s on 8 vCPUs (AMD EPYC).", "rev-vdW-DF2 relaxation (69 atoms): 448 s on 8 vCPUs (Intel Xeon).", "rev-vdW-DF2 single point (69 atoms): 117 s on 8 vCPUs (Intel Xeon).", "vdW-DF2 relaxation (69 atoms): 1,654 s on 8 vCPUs (Intel Xeon).", "vdW-DF2 single point (69 atoms): 192 s on 8 vCPUs (Intel Xeon)."]}